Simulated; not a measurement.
{"formula": "Ag5Cl8", "space_group": "C2/m", "property": "plasma frequency and Fermi velocity", "method": {"name": "r²SCAN+rVV10", "program": "The DFT code and BoltzTraP2 26.3.1", "known_error": "In our tests on 28 metals, its plasma frequencies missed the measured ones by 13% in the median and were mostly too high, most of all in the magnets Fe and FeSn, at 1.7 and 2.6 times the measured."}, "notes": ["BoltzTraP2 interpolated the bands from 504 irreducible k-points. The sums over the Fermi surface are at 300 K, without spin–orbit coupling. The plasma frequency is Drude's, unscreened. All electrons are taken to have one mean free path λ, which isn't calculated. Correlations that make electrons heavier are left out.", "These are the figures of the magnetic order that is given, and can change much with that order.", "The remaining notes are on the crystal's structure and ground state.", "Without a U, r²SCAN+rVV10 can turn an insulating oxide or halide with moments into a metal.", "r²SCAN+rVV10 can give a metal moments that are too large, or that the real one lacks, and can choose the wrong order."], "caution": "The crystal's structure or ground state is in some doubt; see the notes after the results.", "structure": {"cell": {"a": 11.977, "b": 7.305, "c": 8.83, "beta": 128.32}, "sites": [["Ag", "2a", 0, 0, 0], ["Ag", "4h", 0, 0.2548, 0.5], ["Ag", "4i", 0.2714, 0, 0.0121], ["Cl", "4i", 0.0434, 0, 0.353], ["Cl", "4i", 0.4466, 0, 0.6422], ["Cl", "8j", 0.1936, 0.2454, 0.1488]], "relaxed_in": "r²SCAN+rVV10", "starting_structure": "a calculated one from the Alexandria database"}, "values": {"plasma_frequency_eV": 1.46, "rms_fermi_velocity_1e5_m_per_s": 2.21, "resistivity_times_mean_free_path_1e-16_ohm_m2": 57.8, "lowest_plasma_frequency_eV": 0.41, "highest_plasma_frequency_eV": 2.36, "resistivity_times_mean_free_path_along_best_axis_1e-16_ohm_m2": 23.3, "resistivity_times_mean_free_path_along_worst_axis_1e-16_ohm_m2": 516, "spin_polarisation_of_current_percent": -19}, "ground_state": {"method": "r²SCAN+rVV10", "program": "dft", "energy_above_hull_meV_per_atom": 30, "magnetic_order": "ferromagnetic", "kind_of_order_is_decided_in_this_method": false}, "notes_on_the_results": {"notes": ["The plasma frequency is 2.36 eV along b, 0.80 at 9° from [10−1] and 0.41 at 13° from [101], with a root mean square of 1.46.", "The resistivity times λ is 23.3 × 10⁻¹⁶ Ω m² along b, 140 at 10° from [10−1] and 516 at 12° from [101], with a harmonic mean of 57.8.", "The mean plasma frequency is 0.93 eV for the majority spin and 1.12 eV for the minority spin, which add in squares. In these sums the two spins have 0.12 and 0.27 states per eV and atom, with root-mean-square velocities of 2.52 and 2.05 × 10⁵ m/s. With one relaxation time, the current's spin polarisation is 19%, in favour of the minority spin.", "The remaining notes are on the crystal's structure and ground state.", "The magnetic order is undecided, since the lowest states are too close to rank with confidence."]}, "run_times": {"this_property": ["r²SCAN+rVV10 single point with band energies, 6 runs (13 atoms, 336 k-points, spin-polarised): from 46 s (bands at 70 k-points) to 2.6 min (bands at 320 k-points) on 16 vCPUs (Intel Xeon), summing to 9.7 min.", "BoltzTraP2, band interpolation and Boltzmann transport, 3 runs (13 atoms, 11 bands): from 5 s (70 irreducible k-points) to 6 s (504 irreducible k-points) on 4 vCPUs (AMD EPYC), summing to 16 s.", "Together these used 2.6 vCPU-hours."]}}